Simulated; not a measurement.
{"formula": "Tl3Mg2SbTe6", "space_group": "C2/m", "property": "electric field gradients and quadrupole couplings", "method": {"name": "r²SCAN+rVV10", "program": "dft", "known_error": "In our tests on 74 crystals, 83 quadrupole couplings of various elements lay typically 10% from the measured ones, and within 25% four times in five, though small ones can be far off."}, "notes": ["The gradients are for atoms at rest. Vzz is the tensor's principal value of largest size. A coupling is the size of eQVzz/h, for the isotope's tabulated quadrupole moment Q (Stone, IAEA, INDC(NDS)-0833, 2021). A site's number counts its element's sites in the structure's order.", "Spin–orbit coupling is left out, which can move the gradients at and beside Tl, Sb and Te. In our tests it moved some heavy elements' by next to nothing, and Bi's in Bi₂Se₃ by over half.", "We haven't compared a gradient at Tl1 and Tl2 with measurement, so the known error doesn't cover it."], "caution": "Some of these results are doubtful; see the notes after them.", "values": {"sites": {"Tl1": {"Vzz_1e21_V_per_m2": -5.7, "asymmetry": 0.45}, "Tl2": {"Vzz_1e21_V_per_m2": -3.49, "asymmetry": 0.3}, "Mg": {"Vzz_1e21_V_per_m2": 0.15, "asymmetry": 0.86, "isotope": "25Mg", "quadrupole_coupling_size_MHz": 0.722, "highest_NQR_line_MHz": 0.195}, "Sb": {"Vzz_1e21_V_per_m2": -1.78, "asymmetry": 0.06, "Vzz_axis": "at 58° to its shortest bond (to Te)", "isotope": "121Sb", "quadrupole_coupling_size_MHz": 23.3, "highest_NQR_line_MHz": 7.0}, "Te1": {"Vzz_1e21_V_per_m2": 25.2, "asymmetry": 0.57}, "Te2": {"Vzz_1e21_V_per_m2": 22.1, "asymmetry": 0.43}}}, "structure": {"cell": {"a": 7.528, "b": 13.059, "c": 7.831, "beta": 108.43}, "sites": [["Tl", "2a", 0, 0, 0], ["Tl", "4g", 0, 0.3355, 0], ["Mg", "4h", 0, 0.168, 0.5], ["Sb", "2d", 0, 0.5, 0.5], ["Te", "4i", 0.2315, 0, 0.7211], ["Te", "8j", 0.2442, 0.3303, 0.7202]], "relaxed_in": "r²SCAN+rVV10", "starting_structure": "a calculated one from the Alexandria database"}, "ground_state": {"method": "r²SCAN+rVV10", "program": "dft", "energy_above_hull_meV_per_atom": 45, "magnetic_order": "none"}, "notes_on_the_results": {"notes": ["At Sb, a coarser mesh of k-points changes the gradient by 5%.", "By Löwdin's projections, Sb's p orbital along the axis of Vzz holds 0.92 electrons, and the two across it 0.91 each on average. These counts move charge from anions to cations, so they compare only between sites with like neighbours, and to about 0.03 electron. In our tests an imbalance of under 0.2 electron followed the gradient poorly.", "At Tl1, Tl2, Mg, Te1 and Te2, a coarser mesh of k-points may change the gradient by up to a quarter, or by 0.04 × 10²¹ V/m² where it is small.", "Where the asymmetry is near 1, Vzz's sign and axis say little."]}, "run_times": {"this_property": ["r²SCAN+rVV10 single point with electric field gradients, 2 runs (12 atoms): 20 s (294 k-points) and 40 s (525 k-points) on 16 vCPUs (Intel Xeon).", "r²SCAN+rVV10 single point (12 atoms, 294 k-points): 52 s on 16 vCPUs (Intel Xeon).", "Together these used 30 vCPU-minutes."]}}